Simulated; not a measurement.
{"formula": "TiCoRh4Zn2", "space_group": "P4/mmm", "property": "relaxed structure and formation energy", "method": {"name": "r²SCAN", "program": "dft", "known_error": "On magnetic metals in our tests, it missed measured formation enthalpies by 0.08 eV per atom and volumes by 2% on average. Its competing phases and elements may have used any of our builds. Put on one zero, their energies agreed within 0.13 meV per atom in nine of ten, but about one magnetic run in fifty ended in another state."}, "notes": ["A learned potential took the relaxation's first steps, and DFT finished it. No distortion of lower symmetry was looked for, except any that an order of spins or orbitals brings, so the crystal may be unstable against one.", "The hull is built from a list of measured and predicted phases of these elements, in the same method. Most of those were relaxed by a learned potential and then loosely by DFT, which in a few left the potential's cell as it was.", "In our tests the cohesive energies of 22 transition metals missed by 0.4 eV per atom on average, and a compound carries its elements' errors in proportion.", "The states at the Fermi level are averaged over about 0.1 eV.", "A label such as Zn1 counts that element's sites, in the structure's order.", "Our list of phases has no other structure of this formula, so none was compared.", "r²SCAN puts the magnetic metals Cr, Fe and Co too low in energy beside many of their compounds, so one that has been made can seem unstable, most of all where that element is among its competing phases. In our tests, the formation energies of CoSb, Co₂P, Zr₂Co, HfCo₂, FeGe, FeSi and Cr₃Si lay about 0.1 to 0.2 eV per atom above measured ones, but those of Pt's alloys with Cr or Fe (CrPt₃, FePt, FePt₃ and Fe₃Pt) lay about as far below.", "r²SCAN can give a metal moments that are too large, or that the real one lacks, and can choose the wrong order."], "structure": {"cell": {"a": 4.239, "c": 6.005}, "sites": [["Ti", "1a", 0, 0, 0], ["Co", "1d", 0.5, 0.5, 0.5], ["Rh", "4i", 0, 0.5, 0.2544], ["Zn", "1b", 0, 0, 0.5], ["Zn", "1c", 0.5, 0.5, 0]], "relaxed_in": "r²SCAN", "before_relaxation": {"source": "a calculated one from the Open Quantum Materials Database", "space_group": "P4/mmm", "cell": {"a": 4.267, "c": 6.039}, "sites": [["Ti", "1a", 0, 0, 0], ["Co", "1d", 0.5, 0.5, 0.5], ["Rh", "4i", 0, 0.5, 0.2527], ["Zn", "1b", 0, 0, 0.5], ["Zn", "1c", 0.5, 0.5, 0]]}}, "values": {"formation_energy_eV_per_atom": -0.528, "energy_above_hull_meV_per_atom": 38, "cohesive_energy_eV_per_atom": 4.79, "band_gap_eV": 0.0, "states_at_fermi_level_per_eV_per_atom": 0.63, "unenhanced_sommerfeld_coefficient_mJ_per_K2_per_mol_of_atoms": 1.47, "density_g_per_cm3": 9.99, "volume_Å3_per_atom": 13.49, "magnetic_order": "antiferromagnetic", "kind_of_order_is_decided_in_this_method": true, "net_moment_μB_per_formula_unit": 0.0, "dimensions_of_bonding": 3, "is_polar": false, "nearest_neighbours_Å": {"Co–Rh": 2.58, "Rh–Zn": 2.58, "Ti–Rh": 2.61}, "neighbours": {"Ti": "8 Rh at 2.61 Å and 6 Zn at 3.00 Å", "Co": "8 Rh at 2.58 Å and 6 Zn at 3.00 Å", "Rh": "2 Co at 2.58 Å, 4 Zn (2 at 2.58 and 2 at 2.61 Å), 2 Ti at 2.61 Å and 6 Rh (1 at 2.95, 4 at 3.00 and 1 at 3.05 Å)", "Zn1": "8 Rh at 2.58 Å, 4 Co at 3.00 Å and 2 Ti at 3.00 Å", "Zn2": "8 Rh at 2.61 Å, 4 Ti at 3.00 Å and 2 Co at 3.00 Å"}, "lowest_mixture_of_other_formulas": [{"formula": "TiRh4Zn3", "space_group": "P4/mmm", "share_of_atoms": 0.667, "formation_energy_eV_per_atom": -0.679, "structure_is_from": "OQMD"}, {"formula": "TiRh3", "space_group": "Pm-3m", "share_of_atoms": 0.167, "formation_energy_eV_per_atom": -0.671, "structure_is_from": "the Materials Project"}, {"formula": "Co7Rh6", "space_group": "R-3m", "share_of_atoms": 0.09, "formation_energy_eV_per_atom": -0.029, "structure_is_from": "our own calculations"}, {"formula": "Co", "share_of_atoms": 0.076}], "energy_above_that_mixture_meV_per_atom": 38}, "notes_on_the_results": {"notes": ["The formation energy is relative to ω-Ti (lower in r²SCAN than its usual form), ferromagnetic fcc Co (lower in r²SCAN than its usual form), fcc Rh and hcp Zn."]}, "run_times": {"relaxation_and_ground_state": ["The learned potential PET-OMat, first guess at the structure, which DFT may not use (8 atoms): 6 s on 4 vCPUs (AMD EPYC).", "r²SCAN single point, 12 runs: from 7 s (8 atoms, 392 k-points, light settings) to 2.1 min (8 atoms, 864 k-points, spin-polarised) on 4 vCPUs, summing to 6.5 min.", "r²SCAN single point, 3 runs (16 atoms, spin-polarised): from 19 s (250 k-points, light settings) to 28 s (432 k-points) on 16 vCPUs (AMD EPYC), summing to 71 s.", "r²SCAN relaxation, 4 runs (spin-polarised): from 10 s (8 atoms, 392 k-points, 4 steps) to 16 s (8 atoms, 810 k-points, 4 steps) on 16 vCPUs, summing to 50 s.", "r²SCAN single point with band energies (16 atoms, 432 k-points, bands at 121 k-points, spin-polarised): 37 s on 16 vCPUs (AMD EPYC).", "Together these used 68 vCPU-minutes."]}}